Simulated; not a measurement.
{"material": "amorphous Hf₄₉Ta₂₃Mg₁₇Al₁₁ oxide", "nominal_atomic_percent": {"Al": 3.81, "Hf": 16.96, "Mg": 5.88, "O": 65.4, "Ta": 7.96}, "how_its_cells_were_made": "The learned potential PET-MAD-S 1.6 cooled 6 melts of about 101 atoms (starting temperature 4400 K) at 96 to 97 K/ps, with its pressure corrected to DFT's, to 45% of their starting temperature, and then to 300 K in a few ps. VASP, in r²SCAN+rVV10 without spin, then relaxed each glass's atoms and volume at 0 K. Springs kept the hot anions from pairing. So fast a quench leaves more disorder than a real glass has, and the composition may really crystallise or unmix.", "cell": "Number 4 of 6. One cell's values scatter about the glass's.", "atoms_in_the_cell": {"Al": 4, "Hf": 17, "Mg": 6, "O": 66, "Ta": 8}, "structure": {"method": "A learned potential's quench, last relaxed in r²SCAN+rVV10 by our DFT code.", "cubic_cell_side_angstrom": 10.586, "positions_angstrom": {"Al": [[5.92, 9.73, 3.32], [4.76, 2.08, 5.45], [2.74, 2.35, 0.19], [8.48, 9.35, 2.46]], "Hf": [[0.0, 1.82, 6.17], [6.74, 6.51, 1.29], [4.33, 6.94, 9.4], [3.57, 5.28, 1.92], [8.33, 9.75, 7.78], [9.5, 5.32, 6.43], [2.51, 4.52, 5.41], [1.32, 5.11, 9.0], [3.62, 10.07, 1.02], [0.26, 4.61, 1.66], [2.04, 2.2, 3.18], [6.62, 9.66, 0.16], [10.55, 6.9, 4.0], [5.38, 2.18, 2.4], [8.48, 1.86, 0.88], [6.16, 4.49, 6.89], [5.56, 3.83, 10.05]], "Mg": [[2.82, 10.48, 6.28], [2.1, 7.41, 6.59], [8.39, 2.59, 8.18], [7.2, 6.68, 4.58], [2.88, 2.59, 7.94], [5.35, 1.06, 8.58]], "O": [[2.58, 6.59, 8.45], [2.16, 4.46, 3.21], [7.88, 5.96, 2.88], [6.82, 9.74, 6.39], [4.94, 6.41, 2.94], [8.28, 7.91, 8.43], [4.31, 3.78, 6.21], [1.89, 3.33, 9.57], [9.82, 3.42, 7.07], [6.56, 2.36, 0.54], [9.11, 3.56, 1.79], [3.84, 8.84, 5.68], [2.07, 5.7, 0.47], [4.84, 8.36, 8.11], [1.37, 2.94, 1.39], [6.48, 2.55, 5.71], [7.32, 5.14, 10.38], [5.96, 7.84, 10.43], [6.95, 8.52, 2.11], [3.35, 1.31, 1.77], [7.73, 10.15, 3.85], [9.05, 7.04, 5.28], [2.59, 7.02, 2.58], [4.92, 5.68, 0.42], [0.35, 0.99, 2.85], [1.34, 2.79, 5.04], [10.31, 6.16, 8.08], [2.2, 0.52, 10.21], [4.17, 2.38, 9.49], [5.59, 0.74, 4.3], [9.93, 8.76, 3.18], [5.84, 8.22, 4.4], [7.42, 2.03, 3.04], [5.11, 5.23, 8.52], [3.98, 2.7, 3.93], [0.85, 5.92, 5.62], [7.17, 0.06, 9.04], [8.47, 7.28, 0.4], [1.58, 8.25, 4.53], [6.27, 4.08, 2.7], [3.42, 6.34, 5.32], [10.03, 4.87, 3.65], [0.18, 6.69, 1.92], [8.54, 1.07, 6.7], [6.47, 2.99, 8.33], [10.45, 10.48, 5.38], [4.16, 9.24, 2.86], [9.06, 2.44, 4.63], [4.13, 3.46, 1.14], [2.39, 0.38, 4.37], [8.47, 10.4, 1.05], [9.99, 10.47, 8.57], [7.7, 4.74, 5.27], [9.21, 2.26, 9.83], [1.91, 4.22, 7.25], [1.67, 9.37, 1.88], [1.47, 1.14, 7.47], [3.26, 8.11, 0.22], [1.94, 9.16, 7.54], [4.19, 1.16, 6.87], [4.83, 10.32, 10.05], [0.72, 8.58, 10.0], [7.96, 5.2, 7.85], [6.13, 6.56, 6.32], [10.2, 5.17, 10.33], [5.73, 0.13, 1.76]], "Ta": [[8.73, 6.22, 9.45], [8.08, 4.0, 3.45], [0.81, 10.03, 3.81], [1.47, 7.75, 0.93], [1.17, 10.17, 8.88], [3.77, 7.67, 3.94], [7.6, 1.18, 4.93], [5.55, 8.35, 6.41]]}}, "density": {"method": "The volume that VASP's r²SCAN+rVV10 gave after the learned potential's quench.", "known_error": "It was 4% from the measured density (root mean square) in 45 oxide glasses and dense films.", "g_per_cm3": 8.11}, "thermal_conductivity": {"method": "Calculated by the harmonic theory of Allen and Feldman, in r²SCAN+rVV10 without spin, by our plane-wave PAW DFT code. That relaxed the cell's atoms again at its volume, to 0.003 eV/Å, and found its force constants by perturbation theory, at 500 eV and Γ. They were interpolated to 4×4×4 wavevectors, with the long-ranged forces of the Born charges. A mode's diffusivity sums its couplings to the others by the heat flux, and we gave that sum's delta function a Gaussian's standard deviation of 1.2 meV, which is four spacings of the lower half of the modes. The modes have Bose–Einstein statistics, and the structure is frozen at every temperature. Anharmonicity, the long free paths of sound waves, any electrons' heat and a film's interfaces are left out.", "known_error": "It usually reads low, and it failed its check on films. For about 55 bulk oxide glasses at room temperature, it gave a median 0.8 of the measured value, and 0.65 to 1.1 for eight in ten. About a quarter of those were measured as diffusivities, which we multiplied by our own heat capacities. For 19 oxide and nitride films the median was 0.8 too, but that range was 0.5 to 1.6, and it predicted the changes between one laboratory's films no better than assuming none. In–Zn and In–Ga–Zn oxides read 0.45 to 0.75, and no oxide of Hf or Zr could be checked. Other temperatures are nearly unchecked, and the cold values can be much lower still, as Si₃N₄'s was at 100 K.", "at_300_k_w_per_m_k": 0.83, "along_x_y_and_z_at_300_k_w_per_m_k": [0.771, 0.846, 0.872], "by_temperature_w_per_m_k": {"100 K": 0.376, "150 K": 0.535, "200 K": 0.663, "250 K": 0.759, "300 K": 0.83, "400 K": 0.92, "500 K": 0.971, "600 K": 1.0}}, "dielectric_response": {"method": "Perturbation theory in r²SCAN+rVV10 by our DFT code, on a shifted 2×2×2 mesh, with the ions' part from the harmonic modes at Γ. One soft mode can dominate that part in a cell.", "known_error": "These weren't themselves checked against measurements. In 356 oxide cells both constants were a median 2% above those of a method in VASP, whose static constant erred by about 25% against measured oxides. That one was 1.6 to 1.8 times too high for five of nine films with much La or Zr, and only 0.4 to 0.6 of the four highest measured constants, those of Nb₂O₅, SrTa₂O₆, LaLuO₃ and a bismuth borate.", "electronic_dielectric_constant": 4.18, "static_dielectric_constant": 18.2, "mean_born_charges_e": {"Al": 3.13, "Hf": 4.98, "Mg": 2.22, "O": -2.37, "Ta": 5.71}}, "run_times": ["r²SCAN+rVV10 relaxation, perturbation theory with a field and Allen–Feldman sums in our DFT code (101 atoms): 651 s on 16 vCPUs (AMD EPYC)."]}